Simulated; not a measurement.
{"formula": "Ba4RhO6", "space_group": "R-3c", "property": "dielectric response", "method": {"name": "PBEsol+U (U = 3.5 eV on Rh) perturbation theory, at 0 K, in its magnetic order and averaged over that order's domains", "program": "dft", "known_error": "In our tests of PBEsol on magnetic insulators, nearly all with a U, the electronic permittivity was typically 17% above the measured one (17 crystals, whose mean errors ran from 5 to 40%), and the static one typically 15% off, mostly too high, and at worst by about 43% (19, many measured at room temperature), but no tested crystal had a moment on a 4d or 5d metal."}, "notes": ["The remaining notes are on the crystal's structure and ground state.", "r²SCAN can choose the wrong magnetic order, or give one to a crystal that really has none."], "caution": "Some of these results are doubtful; see the notes after them.", "values": {"static_permittivity": null, "electronic_permittivity": null, "ionic_permittivity": null, "refractive_index": null, "principal_refractive_indices": null, "birefringence": null, "reflectance_below_the_gap": null, "electronic_polarisability_Å3_per_formula_unit": null, "static_permittivity_tensor": null, "electronic_permittivity_tensor": null, "born_charges_e": null, "infrared_active_frequencies_cm-1": null, "permittivity_that_each_adds": null, "other_optical_frequencies_cm-1": null, "highest_polar_longitudinal_frequency_cm-1": null}, "structure": {"cell": {"a": 10.223, "c": 12.652}, "sites": [["Ba", "6a", 0, 0, 0.25], ["Ba", "18e", 0.3691, 0, 0.25], ["Rh", "6b", 0, 0, 0], ["O", "36f", 0.0219, 0.176, 0.4064]], "relaxed_in": "r²SCAN", "starting_structure": "a calculated one from the Alexandria database"}, "ground_state": {"method": "r²SCAN", "program": "dft", "energy_above_hull_meV_per_atom": 0, "magnetic_order": "antiferromagnetic"}, "notes_on_the_results": {"notes": ["In r²SCAN the gap is under 0.3 eV, so the crystal was relaxed again in PBEsol+U, with a U of 3.5 eV on Rh. These results are for that crystal, and the structure that is given is the one from which it began. The new cell is 3.2% smaller, and its gap on the k-mesh is 0.24 eV.", "The numbers that follow are only as calculated, and are too unsure to count as results. In PBEsol+U the least direct gap is only 0.26 eV, under our limit of 0.3 eV, below which the response to a field may not be converged.", "The k-mesh may be coarse for the vibrations. It wasn't refined further, since a small error in their forces would change the static permittivity by under 4%.", "Electronic permittivity ε∞, with the ions held: 6.67 in the plane of a and b and 7.06 along c, with a mean of 6.80. Well below the gap and above the vibrations, the mean gives a refractive index of 2.608, and the birefringence is 0.075, with the higher index for a field along c. The least direct gap is only 0.26 eV in PBEsol+U, whose gaps are usually too narrow, so the electronic permittivity and the figures that grow with it may be too large. In our tests r²SCAN's ε∞ was 7% above measurement in GaAs, but 29% in Cu₂O, whose band edge has d states.", "Born charges in e, as means over directions: Ba1 +2.87 (principal values +1.81, +1.81 and +4.99), Ba2 +2.87 (principal values +2.13, +2.62 and +3.87), Rh +3.07, O −2.43 (principal values −3.42, −2.02 and −1.84).", "Static permittivity, with the ions free and the cell held: 22.1 in the plane of a and b and 21.6 along c, with a mean of 22.0. Of the 15.1 that the ions add to the mean permittivity, 4.12 comes from the vibration at 141 cm⁻¹ (kinetic energy 46% Rh, 31% O and 23% Ba), 2.65 from that at 182 cm⁻¹ (48% Ba, 27% O and 25% Rh) and 2.10 from that at 150 cm⁻¹ (35% Ba, 34% Rh and 31% O). The lowest vibration that adds 0.1 or more is at 79 cm⁻¹ (96% Ba), and adds 0.62. The polar vibrations' mean frequency, weighted by what each adds and taken over inverse squares, is 144 cm⁻¹.", "Optical vibrations at Γ, without the longitudinal shift, run from 54 to 503 cm⁻¹, and number 63. The lowest optical vibration's kinetic energy is 92% Ba, and the highest one's 100% O. With the field that a long polar wave brings, the polar vibrations reach 496 cm⁻¹ at most, so the highest frequency is still the 503 of one that isn't polar.", "The remaining notes are on the crystal's structure and ground state.", "A distortion to a lower symmetry strains the crystal by up to 0.5% and shifts atoms by up to 0.05 Å, which is averaged out in the structure that is given.", "Without a U, the gap in r²SCAN of a compound with moments on an open d shell can be several times too narrow.", "The ground state leaves out spin–orbit coupling, which is strong on Rh, and can change or remove the moments, and with them the order and any gap."]}, "run_times": {"this_property": ["PBEsol+U single point, 7 runs (44 atoms, spin-polarised): from 16 s to 39 s (both of those: 16 k-points) on 16 vCPUs, summing to 2.8 min.", "PBEsol+U search for the lowest filling of the orbitals (44 atoms, 4 k-points, spin-polarised, light settings): 6.6 min on 4 vCPUs (Intel Xeon).", "PBEsol+U relaxation (44 atoms, 24 k-points, spin-polarised, 7 steps): 38 s on 16 vCPUs (Intel Xeon).", "PBEsol+U single point with band energies, 2 runs (44 atoms, 54 k-points, spin-polarised): 47 s (bands at 10 k-points) and 1.8 min (bands at 74 k-points) on 16 vCPUs (Intel Xeon).", "PBEsol+U DFPT Γ-point phonons, permittivity and Born charges with their ground state (44 atoms, 54 k-points, further k-points of its own for the field's response, spin-polarised): 52 min on 16 vCPUs (Intel Xeon).", "Together these used 16 vCPU-hours."]}}